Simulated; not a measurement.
{"molecule": "InH2(NMe2)", "what": "The cross section and rate for the ionisation of (dimethylamido)dihydridoindium by electrons, with its polarisability, in the gas", "formula": "C2H8InN", "ligands": {"NMe2": "dimethylamido"}, "about": "Each species is calculated as one molecule in vacuum, in its lowest form found. Molecules are chosen to fill series, and some have never been made.", "series": ["The ions of MH2(NMe2), in the gas", "The ions of In(NMe2)X2, in the gas", "The ions of InH2X, in the gas", "The ions of InHₙ(NMe2), in the gas", "The ions of InH₃₋ₙ(NMe2)ₙ, in the gas"], "method": {"structure": "The lowest form found of the neutral, a singlet, from starts that the learned potential OrbMol-v2 proposed. It was relaxed in ωB97X-D3(BJ), in PySCF.", "cross_section": "The binary-encounter-Bethe (BEB) model of Kim and Rudd (Phys. Rev. A 50, 3954), a formula with no fitted constant, on the binding and kinetic energies of Hartree–Fock orbitals from PySCF 2.15.1. Those are in def2-TZVP. The level with the largest share (100%) of the orbital that ωB97X-D3(BJ)'s ion lacks is moved to ωB97M-V's vertical ionisation energy, as is any that lies above that, and the others keep Hartree–Fock's energies, which are often too deep. The rates depend strongly on those levels, so they're rougher than the peak. It's the total over all the ions that a collision gives, but leaves out excitation followed by autoionisation. Orbitals of like energies are listed together. Atoms beyond Ne have that basis uncontracted, and SBKJC core potentials, after Huo and Kim (Chem. Phys. Lett. 319, 576). Ionisation from those cores is left out.", "on_G₀W₀'s_levels": "The same sum, on ωB97X-D3(BJ)'s orbitals in that basis, with their binding energies from PySCF's G₀W₀ (density-fitted, by analytic continuation), and with no level moved. Each estimates a band of the photoelectron spectrum, without spin–orbit coupling, though beyond about 20 eV a real band often breaks up into satellites. Levels that DFT puts deeper than 40 eV only keep DFT's energies, and are marked so. A level's make-up is Löwdin's, in the free atoms' orbitals.", "dipole_and_polarisability": "ωB97M-V without its VV10 term, in PySCF, with all electrons in x2c-TZVPPall and diffuse functions. The polarisability is the electronic part alone, from the dipole in small static fields."}, "checks_against_measurements": ["On 13 measured peak cross sections of main-group molecules (etchants, CO2 and halides of Si, Ga, Ge and Sn), BEB on Hartree–Fock's levels is off by a mean of 1.54 Å² (20.6%), and it misses the limits that were set beforehand (20% in values, 50% in their differences, and 85% of those with the right sign). Its mean signed error is -9.8%, and its largest is 3.71 Å². Its differences between related molecules are 38% off, and 10 of the 11 that are clearly not zero have the right sign. On those 13, BEB on G₀W₀'s levels is off by 22.7%, and misses the limits too. On 7 more (alcohols, oxides of nitrogen and C2H2), which are too few to judge, the two are off by 12.5% and 20.6%, or 16.1% and 19.5% with a rough value for SiMe4.", "The rates, and the cross sections away from the peak, aren't checked.", "On 240 measured photoelectron bands up to 20 eV, of 50 small closed-shell molecules with no metal (matched in order), G₀W₀ is off by a mean of 0.24 eV (1.6%) and at most 1.0 eV, which passes the limit of 3% that was set beforehand. On 58 measured first bands of closed shells, many with heavy atoms, G₀W₀ is off by a mean of 0.15 eV (1.3%) and at most 0.5 eV, which passes the limit of 3% that was set beforehand. Radicals' aren't checked.", "On 16 measured polarisabilities (of hydrides, halides, three metallocenes and OsO4), ωB97M-V is off by a mean of 0.31 Å³ (3.6%), which passes the limit of 6% that was set beforehand, as do its trends. It had no case like this one, so this counts as unchecked."], "vertical_ionisation_energy_eV": {"ωB97M-V": 7.84, "PBE0-D3(BJ)": 7.73, "r²SCAN-D4": 7.7, "B2GP-PLYP-D3(BJ)": 7.87, "CCSD(T)": 7.96}, "Hartree–Fock_orbitals_[binding_eV,kinetic_eV,electrons]": [[8.9, 40.0, 2, "moved to the ionisation energy"], [11.2, 18.8, 2], [11.5, 38.3, 2], [13.6, 34.2, 2], [14.3, 21.6, 2], [14.3, 27.4, 2], [15.9, 34.0, 2], [16.4, 26.3, 2], [17.1, 27.5, 2], [22.0, 42.2, 2], [25.5, 38.6, 2], [27.7, 119.7, 10], [31.9, 49.1, 2], [97.1, 89.6, 6], [144.4, 59.7, 2], [305.7, 436.0, 4], [422.4, 601.9, 2]], "BEB_cross_section_Å²": {"8 eV": 0.0301, "10 eV": 0.446, "12 eV": 0.982, "15 eV": 2.27, "20 eV": 4.99, "30 eV": 8.82, "50 eV": 12.1, "70 eV": 12.9, "100 eV": 12.6, "200 eV": 10.1, "500 eV": 6.08, "1000 eV": 3.74}, "its_peak": {"eV": 74, "Å²": 12.9}, "BEB_rate_coefficient_for_Maxwellian_electrons_m³_per_s": {"kT = 2 eV": {"value": 5.7e-16, "with_the_methods'_highest_and_lowest_ionisation_energies": [5.4e-16, 6.2e-16]}, "kT = 3 eV": {"value": 3.5e-15, "with_the_methods'_highest_and_lowest_ionisation_energies": [3.4e-15, 3.7e-15]}, "kT = 5 eV": {"value": 1.9e-14, "with_the_methods'_highest_and_lowest_ionisation_energies": [1.9e-14, 2e-14]}, "kT = 10 eV": {"value": 9.2e-14, "with_the_methods'_highest_and_lowest_ionisation_energies": [9.1e-14, 9.4e-14]}}, "on_G₀W₀'s_levels": {"G₀W₀_levels_[binding_eV,kinetic_eV,electrons,make-up]": [[8.1, 40.7, 2, "69% N 2p"], [10.7, 40.5, 2, "40% N 2p, 27% H 1s"], [10.8, 19.9, 2, "66% H 1s, 27% In 5p"], [12.9, 34.5, 2, "52% C 2p, 32% H 1s"], [13.6, 28.1, 2, "59% C 2p, 38% H 1s"], [13.7, 22.5, 2, "42% H 1s, 31% In 5s"], [14.9, 35.3, 2, "48% C 2p, 28% N 2p"], [15.2, 26.6, 2, "53% C 2p, 26% H 1s"], [16.0, 27.6, 2, "35% C 2p, 23% N 2p"], [19.7, 44.0, 2, "30% H 1s, 22% C 2p"], [22.7, 42.2, 2, "46% C 2s, 31% H 1s"], [24.3, 117.5, 10, "96% In 4d"], [27.2, 49.4, 2, "43% N 2s, 25% C 2s"], [84.9, 89.9, 6, "100% In 4p", "DFT's"], [128.0, 60.5, 2, "99% In 4s", "DFT's"], [279.8, 435.5, 4, "99% C 1s", "DFT's"], [391.5, 601.4, 2, "100% N 1s", "DFT's"]], "BEB_cross_section_Å²": {"10 eV": 0.357, "12 eV": 1.01, "15 eV": 2.49, "20 eV": 5.55, "30 eV": 9.82, "50 eV": 13.3, "70 eV": 14.1, "100 eV": 13.7, "200 eV": 11.0, "500 eV": 6.59, "1000 eV": 4.05}, "its_peak": {"eV": 74, "Å²": 14.1}, "BEB_rate_coefficient_for_Maxwellian_electrons_m³_per_s": {"kT = 2 eV": 5.5e-16, "kT = 3 eV": 3.7e-15, "kT = 5 eV": 2.1e-14, "kT = 10 eV": 1e-13}, "agreement": "Its first level, at 8.11 eV, is 3% above ωB97M-V's vertical ionisation energy. Its peak is 9% above that on Hartree–Fock's levels, and its rate at kT = 3 eV is 5% above theirs."}, "in_ωB97M-V": {"dipole_moment_D": 0.07, "mean_polarisability_Å³": 11.3}, "atoms_in_ωB97X-D3(BJ)_Å": "In 0.000 0.000 0.000; H 0.565 0.331 1.579; H -1.594 -0.180 -0.589; C 1.177 -0.495 -2.777; N 1.440 -0.217 -1.383; C 2.852 -0.112 -1.094; H 0.102 -0.567 -2.963; H 1.637 -1.443 -3.096; H 1.578 0.295 -3.431; H 3.386 -1.043 -1.339; H 3.017 0.098 -0.034; H 3.328 0.694 -1.673", "run_times": ["ωB97X-D3(BJ) relaxations of a neutral species, with its vibrations, and its single points in four functionals and with spin–orbit coupling, and its ions at that structure, its Hartree–Fock orbitals and its dipole in small fields, in PySCF (12 atoms): 828 s on 4 vCPUs (AMD EPYC).", "ωB97X-D3(BJ) single points of a neutral and its cation, with the neutral's Hartree–Fock orbitals and G0W0 levels, in PySCF (12 atoms): 30 s on 4 vCPUs (AMD EPYC)."]}